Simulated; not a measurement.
{"title": "Ligand's removal by a reducing agent's fragment, on bare Ta(110): first SiF₄ dissociates at its bond to F; and in this step the two parts join again and leave", "sort": "ligand's removal by a reducing agent's fragment", "process": "Steps of this sort occur in the reducing step of a metal's deposition. These molecules and this surface are one of many combinations that were calculated for comparison, and need not be a working process.", "equation": "F* + SiF₃* → SiF₄", "notation": "A star marks what is bound to the surface.", "surface": "bare Ta(110), carrying the product of SiF₄ → SiF₃* + F*. Its Si atom is bonded to three Ta of the face's own", "molecules": ["SiF₄, silicon tetrafluoride"], "series": [{"series": "on several surfaces: first SiF₄ dissociates at its bond to F; and in this step the two parts join again and leave", "what_changes": "the surface", "here": "bare Ta(110)"}, {"series": "on bare Ta(110): first a precursor of Si dissociates at its bond to F; and in this step the two parts join again and leave", "what_changes": "the rest of the precursor", "here": "SiF₄"}], "method": {"slab": "The slab was cut from the bulk crystal, with 4 atomic layers. The lowest 2 are held at the bulk's places. The cell has r²SCAN+rVV10's own lattice constants. For this record DFT relaxed all but the 32 held atoms of the slab's 69 (Ta₆₄SiF₄), in a periodic cell of 11.41 by 11.41 Å at 109° (1.23 nm²) that is 22.5 Å high.", "dft": "Plane-wave PAW DFT in our DFT code, with a cutoff of 570 eV (around which the plane waves fade out), a 3×3 mesh of k-points shifted from Γ by 0.5 and 0.5 of a step, Gaussian smearing of 0.2 eV and a dipole correction. Each gas is one molecule in a box, at the same cutoff. Structures were converged on r²SCAN+rVV10's own forces, to 0.03 eV/Å unless a doubt says otherwise, by our optimiser, in which a learned potential only chooses the next point. Each energy is then a single point with a search for lower electronic states, magnetic ones included. The values in rev-vdW-DF2 and RPBE are such single points on r²SCAN+rVV10's structures, and not those methods' own minima or saddles. RPBE has no dispersion term, so can put a state that dispersion binds, as it does a large adsorbed molecule, far too high.", "search": "Paths were searched with the potential PET-MAD (PET-MAD-S 1.6, learned from r²SCAN without spin), with D3(BJ) added. From 1 choice of reacting atoms it relaxed 193 poses with the bonds half made, tried to climb from 7 of them to saddles, and drove the bonds from 20 other starts, and found 24 paths, repeats included. A second learned potential made 122 further searches for saddles. 8 of the lowest paths were then tried in DFT. The record gives one that runs downhill from the gas if there is one, and otherwise the lowest, preferring those without side reactions. Each saddle has a negative curvature in DFT, and was followed down on both sides. A lower path, or another reaction altogether, may exist.", "zero_point_terms": "They are harmonic, from the vibrations of 11 atoms at and around the reacting bonds, with all the others held. Each is for r²SCAN+rVV10's own states, and needn't suit a method whose value is between others.", "warnings": "The optimiser's points go through the program's interface for dynamics, which can warn of a trajectory's energy whenever the search jumps to an unrelated structure. A real change of electronic state at a given structure shows against its single point, and is then listed as a doubt."}, "known_errors": ["This sort of step hasn't been checked against measurements. Where 17 of our saddles' energies from the gas were set against experiments, mostly for small molecules on silicon and metals, r²SCAN+rVV10 was off by 0.38 eV on average (70% of their mean size), and too low in 16. On the same structures the error was 0.30 eV (55%) in rev-vdW-DF2, 0.28 eV (51%) in RPBE.", "In 97 random steps of this kind, searched with one potential, a second search with twice the tries found a path more than 0.1 eV lower, or one with no barrier, in 16, where barriers averaged 0.9 eV. Three slower ones hadn't ended, and neither search can find a mechanism that wasn't among its routes.", "On our structures, mostly of non-metals, VASP's single points repeated 133 of r²SCAN+rVV10's barriers to 0.008 eV on average (1% of their mean size), and 159 reaction energies to 0.012 eV (1%). A finer k-mesh moved such values by under 0.01 eV on average (under 1%), and by 0.17 eV at most.", "Energies are electronic ones, extrapolated to no smearing, with no zero-point, thermal or entropy terms and no spin–orbit coupling. They hold for this slab and coverage, and the slab's size wasn't varied for this case."], "doubts": ["Some of these results are doubtful; see the notes after them."], "reacting_bonds": {"site_and_mechanism": "from neighbouring sites", "bonds_to_form": ["Si65–F66"], "bonds_free_to_break_or_stay": ["Si65–Ta51", "Si65–Ta62", "Si65–Ta63", "F66–Ta50", "F66–Ta54", "F66–Ta55", "F68–Ta62", "F69–Ta51"]}, "outcome": "One saddle was found on the path. The path's largest rise is from the surface before the step to the products apart.", "values": [{"quantity": "barrier", "definition": "The energy of the saddle less that of the surface before the step. The path itself starts 0.12 eV above the latter, and no barrier between those two was calculated.", "eV": null, "withheld_because": ["The path's saddle only joins two like structures, in which like atoms have changed places, so it isn't this step's."]}, {"quantity": "reverse barrier, with further reactions", "definition": "The energy of the saddle less that of the path's end. It isn't that of the equation as written, since other bonds have changed too (in the path's end, Ta58–F67, Ta59–F67 and Ta63–F67 formed, and Si65–F67 parted).", "eV": null, "withheld_because": ["The path's saddle only joins two like structures, in which like atoms have changed places, so it isn't this step's."]}, {"quantity": "largest rise", "definition": "Each method's own largest rise from one state to a later one, between the reactants and the products, among the states that it calculated. In r²SCAN+rVV10 it's from the surface before the step to the products apart.", "eV": null, "withheld_because": ["The path's saddle only joins two like structures, in which like atoms have changed places, so it isn't this step's."]}, {"quantity": "reaction energy", "definition": "The energy of the products apart less that of the surface before the step. It's negative where the step releases energy. The surface after was relaxed from this path's end, and may not be in its lowest form.", "eV": {"r²SCAN+rVV10": 2.32, "rev-vdW-DF2": 1.81, "RPBE": 0.99}, "agreement": "The slab's 2 methods with dispersion agree on the sign, and span 0.51 eV, or 22% of r²SCAN+rVV10's value. RPBE, without dispersion, has the same sign as r²SCAN+rVV10.", "zero_point_term_to_add_eV": {"r²SCAN+rVV10": 0.04}}, {"quantity": "reaction energy before anything leaves, with further reactions", "definition": "The energy of the path's end less that of the surface before the step. It isn't that of the equation as written, since other bonds have changed too (in the path's end, Ta58–F67, Ta59–F67 and Ta63–F67 formed, and Si65–F67 parted).", "eV": null, "withheld_because": ["The path's saddle only joins two like structures, in which like atoms have changed places, so it isn't this step's."]}, {"quantity": "desorption energy of what leaves, with further reactions", "definition": "The energy of the products apart less that of the path's end. It includes the surface's relaxation afterwards, and no barrier to it was searched for. It isn't that of the equation as written, since other bonds have changed too (in the path's end, Ta58–F67, Ta59–F67 and Ta63–F67 formed, and Si65–F67 parted).", "eV": null, "withheld_because": ["The path's saddle only joins two like structures, in which like atoms have changed places, so it isn't this step's."]}], "notes": ["A separate search over sites and conformers found no product of this equation alone that lies more than 0.05 eV below this path's.", "No rate is given, since the barrier or the vibrations that were calculated don't support one.", "rev-vdW-DF2's values are less sure, since the program warned of the surface before the step, the saddle and the path's end (density in vacuum).", "RPBE's values are less sure, since the program warned of the saddle (density in vacuum)."], "states": {"about": "All of these are r²SCAN+rVV10's, unless a key names another method. An atom's number is its place in the cell, and a bonded neighbour is any atom within about 1.3 times the sum of the covalent radii, which at a saddle can be a mere contact. Energies count from the surface before the step, with any arriving gas far away. An imaginary wavenumber is from DFT's curvature along a direction that the optimiser's model gave, so its size is a lower limit. Where a molecule has no bound empty level, its LUMO is a state of its box. A d band's centre is taken from 10 eV below the Fermi level to 5 eV above. The dipole is the whole cell's, and is positive where its positive end is on top.", "in_order": [{"state": "the surface before the step", "is": "a minimum", "energy_eV": 0.0, "lengths_Å": {"Si65–F66": 4.32, "Si65–Ta51": 2.83, "Si65–Ta62": 2.88, "Si65–Ta63": 2.57, "F66–Ta50": 2.2, "F66–Ta54": 2.26, "F66–Ta55": 2.22, "F68–Ta62": 2.3, "F69–Ta51": 2.28}, "bonded_neighbours_Å": {"Ta50": "F66 2.20, 10 Ta at 2.80 to 3.35", "Ta51": "F69 2.28, 10 Ta at 2.75 to 3.46, Si65 2.83", "Ta54": "F66 2.26, 10 Ta at 2.78 to 3.32", "Ta55": "F66 2.22, 10 Ta at 2.80 to 3.35", "Ta62": "F68 2.30, 10 Ta at 2.80 to 3.46", "Ta63": "Si65 2.57, 10 Ta at 2.80 to 3.32", "Si65": "F67 1.58, F68 1.69, F69 1.71, Ta63 2.57, Ta51 2.83", "F66": "Ta50 2.20, Ta55 2.22, Ta54 2.26", "F68": "Si65 1.69, Ta62 2.30", "F69": "Si65 1.71, Ta51 2.28"}, "bader_charges_e": {"Ta50": 0.19, "Ta51": 0.22, "Ta54": 0.1, "Ta55": 0.13, "Ta62": 0.18, "Ta63": 0.12, "Si65": 1.72, "F66": -0.79, "F68": -0.89, "F69": -0.88}, "work_function_eV": 5.07, "d_band_centres_from_the_fermi_level_eV": {"Ta50": 0.6, "Ta51": 0.6, "Ta54": 0.66, "Ta55": 0.63, "Ta62": 0.67, "Ta63": 0.28}, "dipole_e_Å": -0.03}, {"state": "the path's start", "is": "a minimum", "energy_eV": 0.12, "lengths_Å": {"Si65–F66": 4.02, "Si65–Ta51": 2.55, "Si65–Ta62": 3.04, "Si65–Ta63": 2.91, "F66–Ta50": 2.22, "F66–Ta54": 3.95, "F66–Ta55": 5.14, "F68–Ta62": 2.25, "F69–Ta51": 3.77}, "other_bonds_since_the_reactants": "Ta49–F66, Ta61–F66 and Ta63–F67 formed"}, {"state": "the saddle", "is": "a saddle", "energy_eV": 1.17, "lengths_Å": {"Si65–F66": 1.9, "Si65–Ta51": 2.63, "Si65–Ta62": 3.03, "Si65–Ta63": 3.12, "F66–Ta50": 2.08, "F66–Ta54": 3.91, "F66–Ta55": 3.96, "F68–Ta62": 2.19, "F69–Ta51": 3.92}, "angles_deg": {"Ta51–Si65–F66": 94, "Ta62–Si65–F66": 84, "Ta63–Si65–F66": 137, "Ta50–F66–Si65": 103, "Ta54–F66–Si65": 131, "Ta55–F66–Si65": 90}, "imaginary_wavenumber_per_cm": 99, "bonded_neighbours_Å": {"Ta50": "F66 2.08, 10 Ta at 2.82 to 3.39", "Ta51": "Si65 2.63, 10 Ta at 2.77 to 3.49", "Ta54": "10 Ta at 2.76 to 3.34", "Ta55": "10 Ta at 2.76 to 3.28", "Ta62": "F68 2.19, 10 Ta at 2.80 to 3.49", "Ta63": "F67 2.08, 10 Ta at 2.82 to 3.39", "Si65": "F69 1.58, F68 1.71, F66 1.90, F67 1.90, Ta51 2.63", "F66": "Si65 1.90, Ta50 2.08", "F68": "Si65 1.71, Ta62 2.19", "F69": "Si65 1.58"}, "bader_charges_e": {"Ta50": 0.38, "Ta51": 0.1, "Ta54": -0.13, "Ta55": -0.13, "Ta62": 0.24, "Ta63": 0.38, "Si65": 1.94, "F66": -0.83, "F68": -0.86, "F69": -0.86}, "work_function_eV": 5.27, "dipole_e_Å": -0.16, "other_bonds_since_the_reactants": "Ta63–F67 formed"}, {"state": "the path's end", "is": "a minimum", "energy_eV": 0.12, "lengths_Å": {"Si65–F66": 1.7, "Si65–Ta51": 2.55, "Si65–Ta62": 3.04, "Si65–Ta63": 3.46, "F66–Ta50": 2.26, "F66–Ta54": 4.01, "F66–Ta55": 4.11, "F68–Ta62": 2.25, "F69–Ta51": 3.77}, "bonded_neighbours_Å": {"Ta50": "F66 2.26, 10 Ta at 2.82 to 3.37", "Ta51": "Si65 2.55, 10 Ta at 2.78 to 3.42", "Ta54": "10 Ta at 2.75 to 3.31", "Ta55": "10 Ta at 2.78 to 3.31", "Ta62": "F68 2.25, 10 Ta at 2.76 to 3.42", "Ta63": "F67 2.22, 10 Ta at 2.80 to 3.35", "Si65": "F69 1.58, F66 1.70, F68 1.71, Ta51 2.55", "F66": "Si65 1.70, Ta50 2.26", "F68": "Si65 1.71, Ta62 2.25", "F69": "Si65 1.58"}, "bader_charges_e": {"Ta50": 0.23, "Ta51": 0.07, "Ta54": -0.11, "Ta55": -0.11, "Ta62": 0.23, "Ta63": 0.22, "Si65": 1.74, "F66": -0.88, "F68": -0.88, "F69": -0.87}, "work_function_eV": 5.11, "dipole_e_Å": -0.05, "other_bonds_since_the_reactants": "Ta58–F67, Ta59–F67 and Ta63–F67 formed, and Si65–F67 parted"}, {"state": "the surface after the step", "is": "a minimum", "bonded_neighbours_Å": {"Ta50": "10 Ta at 2.78 to 3.30", "Ta51": "10 Ta at 2.77 to 3.30", "Ta54": "10 Ta at 2.78 to 3.30", "Ta55": "10 Ta at 2.78 to 3.29", "Ta62": "10 Ta at 2.78 to 3.29", "Ta63": "10 Ta at 2.78 to 3.29"}, "bader_charges_e": {"Ta50": -0.13, "Ta51": -0.13, "Ta54": -0.13, "Ta55": -0.13, "Ta62": -0.13, "Ta63": -0.13}, "work_function_eV": 4.98, "dipole_e_Å": 0.04}, {"state": "the leaving gas", "is": "a molecule of SiF₄", "lengths_Å": {"Si65–F66": 1.56}, "bonded_neighbours_Å": {"Si65": "F68 1.56, F69 1.56, F66 1.56, F67 1.56", "F66": "Si65 1.56", "F68": "Si65 1.56", "F69": "Si65 1.56"}, "bader_charges_e": {"Si65": 3.4, "F66": -0.85, "F68": -0.85, "F69": -0.85}, "homo_lumo_gap_eV": {"r²SCAN+rVV10": 10.54}}]}, "structures": {"about": "Positions in Å of the reacting groups and the atoms that hold them, with the vacuum along +z. The slab is periodic in its plane, so two bonded atoms may be printed a cell apart. The minima and saddles are r²SCAN+rVV10's.", "the path's start": "Ta49 3.89 5.31 12.90; Ta50 2.92 8.08 12.96; Ta51 1.95 10.78 12.86; Ta54 5.72 8.04 12.87; Ta55 4.76 10.73 12.91; Ta58 -2.88 8.07 12.84; Ta59 -3.85 10.78 12.86; Ta61 0.94 5.37 12.93; Ta62 -0.11 8.06 12.97; Ta63 -1.00 10.80 13.05; Si65 0.94 10.00 15.06; F66 2.43 6.36 14.26; F67 -0.67 10.50 15.27; F68 0.49 8.35 15.11; F69 1.46 10.17 16.55", "the saddle": "Ta49 3.83 5.39 12.88; Ta50 2.90 8.08 13.12; Ta51 1.94 10.82 12.87; Ta54 5.71 8.04 12.88; Ta55 4.77 10.76 12.86; Ta58 -2.87 8.07 12.84; Ta59 -3.80 10.79 12.88; Ta61 0.95 5.36 12.84; Ta62 -0.07 7.97 13.00; Ta63 -0.95 10.81 13.12; Si65 1.17 9.72 15.13; F66 2.55 8.41 15.14; F67 -0.53 10.58 15.14; F68 0.18 8.32 15.14; F69 1.38 10.02 16.67", "the path's end": "Ta49 3.84 5.35 12.86; Ta50 2.91 8.04 13.05; Ta51 1.91 10.81 12.86; Ta54 5.72 8.07 12.84; Ta55 4.74 10.78 12.91; Ta58 -2.86 8.06 12.93; Ta59 -3.90 10.82 12.90; Ta61 0.96 5.36 12.84; Ta62 0.03 7.96 12.97; Ta63 -0.96 10.82 12.96; Si65 1.51 9.60 15.06; F66 2.52 8.25 15.27; F67 -2.43 9.79 14.26; F68 0.10 8.63 15.11; F69 1.50 10.15 16.55"}, "notes_on_the_results": {"doubts": ["At the path's end the leaving molecule's central atom is still bonded to the metal. Its release may have a saddle of its own, which wasn't sought, so the largest rise may be too low.", "By the path's end, Ta58–F67, Ta59–F67 and Ta63–F67 formed, and Si65–F67 parted too. The equation doesn't show that, and the energies include it."]}, "run_times": ["search for the lowest product with the learned potential PET-MAD and D3(BJ), 2 runs (69 atoms): 60 to 210 s each on 16 vCPUs (AMD EPYC, Intel Xeon).", "first guesses at the step's saddles with the learned potential PET-MAD and D3(BJ), 2 runs (69 atoms): 168 to 285 s each on 16 vCPUs (AMD EPYC, Intel Xeon).", "relaxations with a learned potential, and not DFT, 2 runs (64 to 69 atoms): 3 to 24 s each on one shared H100.", "checks of the proposed structures with the learned potential PET-MAD and D3(BJ), 3 runs (69 atoms): 12 to 84 s each on 8 vCPUs (AMD EPYC, Intel Xeon).", "r²SCAN+rVV10 relaxation in our DFT code, with the learned potential PET-MAD choosing the steps, 9 runs (64 to 69 atoms): 209 to 1,316 s each on 16 vCPUs (AMD EPYC, Intel Xeon).", "r²SCAN+rVV10 single point in our DFT code, with a search for lower electronic states, 11 runs (64 to 69 atoms): 1,721 to 4,144 s each on 16 vCPUs (AMD EPYC, AMD EPYC 9755, Intel Xeon).", "r²SCAN+rVV10 relaxation of a molecule in our DFT code, with the learned potential PET-MAD choosing the steps, 2 runs (5 atoms): 34 to 48 s each on 8 vCPUs (Intel Xeon).", "r²SCAN+rVV10 single point of a molecule in our DFT code, with a search for lower electronic states, 2 runs (5 atoms): 42 to 46 s each on 8 vCPUs (Intel Xeon).", "search for the step's paths with the learned potential PET-MAD and D3(BJ) (69 atoms): 1,951 s on 16 vCPUs (AMD EPYC).", "searches for saddles and their ends with a learned potential, and not DFT, 3 runs (69 atoms): 8 to 64 s each on one shared H100.", "turning groups about their bonds, with no energies: 3 s on 4 vCPUs (AMD EPYC).", "a run of our DFT code that needed more memory (69 atoms): 890 s on 16 vCPUs (AMD EPYC).", "r²SCAN+rVV10 single point in our DFT code, with a search for lower electronic states (69 atoms): 2,089 s on 32 vCPUs (Intel Xeon).", "r²SCAN+rVV10 search for saddles and their ends in our DFT code, with the learned potential PET-MAD choosing the steps (69 atoms): 27,042 s on 16 vCPUs (Intel Xeon).", "rev-vdW-DF2 single point of a molecule in our DFT code, with a search for lower electronic states (5 atoms): 11 s on 8 vCPUs (AMD EPYC).", "RPBE single point of a molecule in our DFT code, with a search for lower electronic states (5 atoms): 9 s on 8 vCPUs (AMD EPYC 9755).", "rev-vdW-DF2 single point in our DFT code, with a search for lower electronic states (69 atoms): 1,714 s on 16 vCPUs (Intel Xeon).", "RPBE single point in our DFT code, with a search for lower electronic states (69 atoms): 1,240 s on 16 vCPUs (Intel Xeon).", "rev-vdW-DF2 single points on 3 structures in our DFT code, with a search for lower electronic states (69 atoms): 2,764 s on 16 vCPUs (Intel Xeon).", "RPBE single points on 3 structures in our DFT code, with a search for lower electronic states (69 atoms): 3,214 s on 16 vCPUs (Intel Xeon).", "r²SCAN+rVV10 force constants by finite differences in our DFT code, 4 runs (64 to 69 atoms): 4,047 to 12,325 s each on 16 vCPUs (Intel Xeon).", "r²SCAN+rVV10 force constants by finite differences in our DFT code (5 atoms): 127 s on 8 vCPUs (AMD EPYC 9755)."]}